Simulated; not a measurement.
{"formula": "Mn2FeGa3", "space_group": "Cmce", "property": "magnetic ground state among collinear orders", "method": {"name": "r²SCAN", "program": "dft", "known_error": "On metals of V to Ni other than oxides and halides in our tests, it told rightly whether a magnet has a net moment or is an antiferromagnet in 82 of 96, made strong magnets' net moments 14% too large on average, and gave moments to 13 of 22 that have no magnetic order. Its competing phases and elements may have used any of our builds. Put on one zero, their energies agreed within 0.13 meV per atom in nine of ten, but about one magnetic run in fifty ended in another state."}, "notes": ["The moments are spins alone, and a site's is that within a sphere whose radius is about 0.4 of its atom's shortest bond.", "A label such as Mn1 counts that element's sites, in the structure's order.", "r²SCAN puts the magnetic metals Cr, Fe and Co too low in energy beside many of their compounds, so one that has been made can seem unstable, most of all where that element is among its competing phases.", "Plain r²SCAN's moments in the antiferromagnetic metals that we tested were about right where the measured ones are large, but 1 to 2 μB too high where those are about 2 μB or less. Plain r²SCAN also gives moments, small or large, to many metals that have no magnetic order.", "r²SCAN's large moments on Mn made several metals' volumes over 5% too large in our tests."], "caution": "Some of these results are doubtful; see the notes after them.", "structure": {"cell": {"a": 7.385, "b": 7.688, "c": 11.566}, "sites": [["Mn", "8f", 0, 0.1235, 0.2496], ["Mn", "8f", 0, 0.1298, 0.919], ["Fe", "8f", 0, 0.1214, 0.5811], ["Ga", "8e", 0.25, 0.3739, 0.25], ["Ga", "16g", 0.2495, 0.1239, 0.0833]], "relaxed_in": "r²SCAN", "starting_structure": "a calculated one from the Alexandria database"}, "values": {"magnetic_order": "antiferromagnetic", "kind_of_order_is_decided_in_this_method": true, "net_moment_μB_per_formula_unit": 0.0, "site_moments_μB": {"Mn1": [3.38, -3.38], "Mn2": [3.4, -3.4], "Fe": [2.69, -2.69]}, "list_of_orders": [{"order": "the ground state's order (spins opposed in none of the Fe–Fe pairs at 2.62 Å, none of the Mn1–Mn2 pairs at 2.69 Å, none of the Fe–Mn1 pairs at 2.71 Å and 2/3 of the Fe–Mn2 pairs at 3.75 Å)", "energy_meV_per_magnetic_atom": -73}, {"order": "parallel spins", "energy_meV_per_magnetic_atom": 0}, {"order": "spins opposed in none of the Fe–Fe pairs at 2.62 Å, all of the Mn1–Mn2 pairs at 2.69 Å, all of the Fe–Mn1 pairs at 2.71 Å and none of the Fe–Mn2 pairs at 3.75 Å", "energy_meV_per_magnetic_atom": 39}, {"order": "spins opposed in all of the Fe–Fe pairs at 2.62 Å, none of the Mn1–Mn2 pairs at 2.69 Å, none of the Fe–Mn1 pairs at 2.71 Å and 1/3 of the Fe–Mn2 pairs at 3.75 Å", "energy_meV_per_magnetic_atom": 44}, {"order": "Fe opposed to Mn (spins opposed in none of the Fe–Fe pairs at 2.62 Å, none of the Mn1–Mn2 pairs at 2.69 Å, all of the Fe–Mn1 pairs at 2.71 Å and all of the Fe–Mn2 pairs at 3.75 Å)", "energy_meV_per_magnetic_atom": 87}]}, "ground_state": {"method": "r²SCAN", "program": "dft", "energy_above_hull_meV_per_atom": 6}, "notes_on_the_results": {"notes": ["By their coarse meshes of k-points, the list's energies can be several meV off.", "Spins are parallel out to 2.77 Å, and opposed in all of the Mn1–Mn1 pairs at 3.69 Å and in all of the Fe–Mn2 pairs at 3.69 Å. The spins form alternating (100) layers, 3.7 Å apart.", "This is the lowest state found from 33 collinear starts. The list's distances and energies, per Mn or Fe atom, are from rougher runs with fewer k-points, on the structure relaxed from parallel spins. With the two compared states relaxed and with the full k-points, this state lies 79 meV per Mn or Fe atom below parallel spins. The list leaves out further states, from +50 up."]}}